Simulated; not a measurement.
{"formula": "Mg2ZnGa", "space_group": "P2_1/m", "property": "plasma frequency and Fermi velocity", "method": {"name": "r²SCAN", "program": "The DFT code and BoltzTraP2 26.3.1", "known_error": "In our tests on 28 metals, its plasma frequencies missed the measured ones by 13% in the median and were mostly too high, most of all in the magnets Fe and FeSn, at 1.7 and 2.6 times the measured."}, "notes": ["BoltzTraP2 interpolated the bands from 2794 irreducible k-points. The sums over the Fermi surface are at 300 K, without spin–orbit coupling. The plasma frequency is Drude's, unscreened. All electrons are taken to have one mean free path λ, which isn't calculated. Correlations that make electrons heavier are left out."], "structure": {"cell": {"a": 5.384, "b": 4.256, "c": 6.759, "beta": 107.99}, "sites": [["Mg", "2e", 0.1786, 0.25, 0.4238], ["Mg", "2e", 0.1866, 0.25, 0.9189], ["Zn", "2e", 0.6378, 0.25, 0.2867], ["Ga", "2e", 0.6451, 0.25, 0.7844]], "relaxed_in": "r²SCAN", "starting_structure": "a calculated one from the Alexandria database"}, "values": {"plasma_frequency_eV": 6.86, "rms_fermi_velocity_1e5_m_per_s": 11.1, "resistivity_times_mean_free_path_1e-16_ohm_m2": 12.3, "lowest_plasma_frequency_eV": 4.76, "highest_plasma_frequency_eV": 8.37, "resistivity_times_mean_free_path_along_best_axis_1e-16_ohm_m2": 9.2, "resistivity_times_mean_free_path_along_worst_axis_1e-16_ohm_m2": 21.5}, "ground_state": {"method": "r²SCAN", "program": "dft", "energy_above_hull_meV_per_atom": 28, "magnetic_order": "none"}, "notes_on_the_results": {"notes": ["The plasma frequency is 8.37 eV along c, 6.96 along b and 4.76 normal to the bc plane, with a root mean square of 6.86. On their own k-mesh, these sums have 0.27 states per eV and atom at the Fermi level.", "The resistivity times λ is 9.20 × 10⁻¹⁶ Ω m² along c, 11.3 along b and 21.5 normal to the bc plane, with a harmonic mean of 12.3."]}, "run_times": {"this_property": ["r²SCAN single point with band energies, 7 runs (8 atoms, 288 k-points): from 9 s (bands at 144 k-points) to 38 s (bands at 2,794 k-points) on 16 vCPUs (AMD EPYC), summing to 2.1 min.", "BoltzTraP2, band interpolation and Boltzmann transport, 4 runs (8 atoms, 6 bands): from 12 s (144 irreducible k-points) to 42 s (2,794 irreducible k-points) on 4 vCPUs (AMD EPYC), summing to 81 s.", "Together these used 39 vCPU-minutes."]}}